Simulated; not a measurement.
{"material": "amorphous Ta₇₃Si₂₇ oxide", "nominal_atomic_percent": {"O": 70.28, "Si": 8.02, "Ta": 21.69}, "how_its_cells_were_made": "The learned potential PET-MAD-S 1.6 cooled 6 melts of about 101 atoms (starting temperature 4300 to 4500 K) at 96 to 99 K/ps, with its pressure corrected to DFT's, to 45% of their starting temperature, and then to 300 K in a few ps. VASP, in r²SCAN+rVV10 without spin, then relaxed each glass's atoms and volume at 0 K. Springs kept the hot anions from pairing. So fast a quench leaves more disorder than a real glass has, and the composition may really crystallise or unmix.", "cell": "Number 2 of 6. One cell's values scatter about the glass's.", "atoms_in_the_cell": {"O": 71, "Si": 8, "Ta": 22}, "structure": {"method": "A learned potential's quench, last relaxed in r²SCAN+rVV10 by our DFT code.", "cubic_cell_side_angstrom": 11.602, "positions_angstrom": {"O": [[6.41, 1.0, 8.64], [10.66, 3.62, 11.16], [5.72, 2.96, 3.74], [2.86, 9.81, 2.56], [10.38, 7.34, 4.58], [5.65, 9.95, 3.73], [8.4, 10.72, 6.0], [8.78, 8.88, 11.13], [6.4, 4.69, 1.8], [0.24, 1.4, 9.54], [7.83, 6.69, 1.0], [5.79, 10.21, 6.63], [1.81, 0.07, 4.38], [10.93, 2.57, 3.1], [7.33, 4.04, 8.82], [5.41, 5.84, 3.97], [3.42, 8.01, 4.43], [0.62, 9.95, 1.18], [8.17, 11.35, 2.87], [1.21, 7.19, 5.63], [5.9, 0.91, 2.14], [5.59, 5.24, 10.37], [9.41, 4.77, 4.48], [10.48, 10.66, 10.71], [8.29, 1.61, 7.08], [9.99, 8.58, 8.69], [1.28, 5.13, 9.9], [2.76, 2.83, 11.07], [8.24, 2.49, 2.09], [5.05, 7.63, 1.73], [4.01, 0.74, 7.62], [2.38, 7.18, 1.31], [3.76, 1.75, 5.07], [4.96, 10.36, 0.92], [10.01, 5.88, 9.74], [7.27, 5.62, 6.02], [11.25, 2.65, 6.17], [7.36, 9.04, 1.81], [5.3, 5.65, 7.88], [3.73, 5.01, 0.66], [8.64, 8.06, 6.58], [9.95, 8.37, 1.59], [3.02, 9.74, 11.32], [5.51, 7.65, 5.98], [10.04, 2.91, 8.48], [3.42, 5.8, 5.91], [3.33, 10.2, 5.99], [1.38, 0.88, 7.08], [5.58, 2.73, 0.25], [11.14, 9.25, 6.21], [7.36, 11.1, 0.13], [10.45, 11.47, 7.59], [2.35, 3.18, 2.0], [10.99, 11.43, 3.11], [0.54, 5.21, 1.13], [8.97, 1.75, 4.53], [6.19, 1.13, 5.61], [9.79, 5.84, 6.96], [7.45, 6.66, 8.97], [2.22, 5.74, 3.61], [0.07, 7.51, 11.07], [0.72, 1.6, 0.64], [5.29, 3.64, 6.13], [4.62, 2.78, 9.27], [4.39, 0.24, 10.23], [8.94, 1.19, 10.09], [8.07, 10.52, 8.57], [3.08, 0.65, 0.91], [7.75, 6.98, 3.71], [0.64, 9.01, 3.89], [9.82, 0.92, 0.86]], "Si": [[4.79, 1.2, 8.96], [2.58, 6.7, 4.9], [3.86, 11.15, 11.58], [2.26, 2.08, 0.8], [5.25, 2.38, 5.16], [0.02, 8.15, 5.12], [6.41, 5.41, 8.99], [8.42, 8.16, 1.0]], "Ta": [[9.56, 9.69, 7.15], [10.97, 9.07, 0.16], [6.39, 6.43, 2.45], [3.48, 8.64, 1.27], [11.51, 5.49, 10.88], [5.34, 5.57, 5.97], [1.09, 10.56, 3.06], [8.57, 10.8, 10.42], [6.5, 10.72, 2.15], [9.55, 1.01, 2.73], [2.24, 5.16, 1.83], [6.45, 2.76, 2.03], [2.87, 0.4, 6.05], [4.45, 3.8, 10.91], [10.2, 3.09, 4.68], [4.8, 9.15, 5.25], [8.28, 2.41, 8.69], [10.84, 1.81, 11.11], [8.78, 6.44, 5.21], [11.31, 1.47, 7.73], [6.98, 11.6, 6.9], [9.22, 6.85, 8.37]]}}, "density": {"method": "The volume that VASP's r²SCAN+rVV10 gave after the learned potential's quench.", "known_error": "It was 4% from the measured density (root mean square) in 45 oxide glasses and dense films.", "g_per_cm3": 5.68}, "thermal_conductivity": {"method": "Calculated by the harmonic theory of Allen and Feldman, in r²SCAN+rVV10 without spin, by our plane-wave PAW DFT code. That relaxed the cell's atoms again at its volume, to 0.003 eV/Å, and found its force constants by perturbation theory, at 500 eV and Γ. They were interpolated to 4×4×4 wavevectors, with the long-ranged forces of the Born charges. A mode's diffusivity sums its couplings to the others by the heat flux, and we gave that sum's delta function a Gaussian's standard deviation of 1.1 meV, which is four spacings of the lower half of the modes. The modes have Bose–Einstein statistics, and the structure is frozen at every temperature. Anharmonicity, the long free paths of sound waves, any electrons' heat and a film's interfaces are left out.", "known_error": "It usually reads low, and it failed its check on films. For about 55 bulk oxide glasses at room temperature, it gave a median 0.8 of the measured value, and 0.65 to 1.1 for eight in ten. About a quarter of those were measured as diffusivities, which we multiplied by our own heat capacities. For 19 oxide and nitride films the median was 0.8 too, but that range was 0.5 to 1.6, and it predicted the changes between one laboratory's films no better than assuming none. In–Zn and In–Ga–Zn oxides read 0.45 to 0.75, and no oxide of Hf or Zr could be checked. Other temperatures are nearly unchecked, and the cold values can be much lower still, as Si₃N₄'s was at 100 K.", "at_300_k_w_per_m_k": 0.566, "along_x_y_and_z_at_300_k_w_per_m_k": [0.605, 0.596, 0.498], "by_temperature_w_per_m_k": {"100 K": 0.315, "150 K": 0.41, "200 K": 0.477, "250 K": 0.527, "300 K": 0.566, "400 K": 0.621, "500 K": 0.656, "600 K": 0.679}}, "dielectric_response": {"method": "Perturbation theory in r²SCAN+rVV10 by our DFT code, on a shifted 2×2×2 mesh, with the ions' part from the harmonic modes at Γ. One soft mode can dominate that part in a cell.", "known_error": "These weren't themselves checked against measurements. In 356 oxide cells both constants were a median 2% above those of a method in VASP, whose static constant erred by about 25% against measured oxides. That one was 1.6 to 1.8 times too high for five of nine films with much La or Zr, and only 0.4 to 0.6 of the four highest measured constants, those of Nb₂O₅, SrTa₂O₆, LaLuO₃ and a bismuth borate.", "electronic_dielectric_constant": 3.37, "static_dielectric_constant": 11.9, "mean_born_charges_e": {"O": -2.2, "Si": 3.85, "Ta": 5.7}}, "run_times": ["r²SCAN+rVV10 relaxation, perturbation theory with a field and Allen–Feldman sums in our DFT code (101 atoms): 708 s on 16 vCPUs (AMD EPYC)."]}